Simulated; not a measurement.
{"formula": "C10H10N2S6Zn", "space_group": "C2/c", "property": "point defect", "of": {"defect": "C vacancy", "site": ["C", "8f", 0.0541, 0.2614, 0.0563]}, "method": {"name": "r²SCAN+rVV10 supercell at one k-point, searched from several starting structures in PBEsol, corrected for its size, and set against HSE06's band edges", "program": "VASP 6.6.1, with our DFT code for the band edges and the permittivity, and pydefect 0.10.1 for the correction"}, "notes": ["The remaining notes are on the crystal's structure and ground state.", "In a crystal of molecules, the gap in r²SCAN+rVV10 was typically 35 to 45% narrower than by G₀W₀ in our tests."], "caution": "Some of these results are doubtful; see the notes after them.", "values": {"host_band_gap_eV": 3.3, "stable_charges": [0], "further_charges_may_be_stable": true, "transition_levels": [], "formation_energy_with_fermi_level_at_valence_band_top_eV": {"0": 0.46}, "formation_energy_with_fermi_level_in_mid_gap_eV": 0.46, "growth_for_these_energies": {"chemical_potentials_from_elements_at_0_K_eV": {"C": 0.0}, "in_equilibrium_with": ["the phases into which the crystal would decompose, in its place", "elemental C", "elemental S", "solid CH₄ from the Materials Project", "solid (NH₄)₂S₅ from the Materials Project"]}}, "structure": {"cell": {"a": 13.258, "b": 8.854, "c": 14.413, "beta": 112.42}, "sites": [["N", "8f", 0.0204, 0.0766, 0.3672], ["H", "8f", 0.0563, 0.3547, 0.5836], ["H", "8f", 0.1248, 0.3258, 0.0598], ["H", "8f", 0.1416, 0.1428, 0.1941], ["H", "8f", 0.1827, 0.0216, 0.4393], ["H", "8f", 0.2128, 0.1973, 0.5829], ["Zn", "4e", 0, 0.9321, 0.25], ["C", "8f", 0.0464, 0.2776, 0.5223], ["C", "8f", 0.0541, 0.2614, 0.0563], ["C", "8f", 0.064, 0.1592, 0.132], ["C", "8f", 0.1175, 0.0922, 0.4432], ["C", "8f", 0.1335, 0.1907, 0.5221], ["S", "8f", 0.0841, 0.4581, 0.2666], ["S", "8f", 0.1554, 0.3719, 0.8667], ["S", "8f", 0.1632, 0.1862, 0.784]], "relaxed_in": "r²SCAN+rVV10", "starting_structure": "a measured one from the Crystallography Open Database"}, "ground_state": {"method": "r²SCAN+rVV10", "program": "our DFT code", "energy_above_hull_meV_per_atom": 187, "magnetic_order": "none"}, "notes_on_the_results": {"notes": ["Charges from +2 to −2 were calculated, in a supercell of 116 atoms whose images lie 8.9 Å apart. There, at one mean-value k-point, away from Γ, VASP relaxed twelve defect structures with PBEsol, and then, with r²SCAN+rVV10, the best at each charge that the defect held. A relaxation stops, often at its first step in the second functional, once it is predicted to gain under 4 meV more in the first or 8 meV in the second, and that gain is counted. One that runs out of steps may have up to 50 meV left. The size correction (after Kumagai and Oba) uses a static permittivity of 3.4 to 4.1 by axis. Of the five sites that C has, only three were calculated.", "Aligned by the mean electrostatic potential, HSE06's valence-band top lies 0.44 eV below r²SCAN+rVV10's, and its conduction-band bottom 0.39 eV above r²SCAN+rVV10's, whose gap is 2.47 eV with the supercell's settings. Unless it is said below, a deep level stays put while those edges move, so its depth changes by that edge's shift.", "At a charge of 0, one H atom nearby moves 2.1 Å, into the empty site, and then has 1 C at 1.10 Å, while one other H atom moves 1.5 Å towards the site, and 3 atoms have between them formed 1 C–H bond of 1.10 Å and 1 C–C bond of 1.48 Å. At a charge of −2, one S atom nearby moves 1.2 Å towards the site, and then has 1 H at 1.35 Å, and 4 atoms have between them formed 1 H–S bond of 1.35 Å and 1 C–C bond of 1.39 Å.", "By these energies the crystal can't form from H₂ and N₂ at 1000 K and 1 bar (−0.71 eV for H and −1.03 eV for N), so, of the growths that its competing phases allow, the one that needs the least of those gases is taken, whether or not it is the best. These energies put the crystal 187 meV per atom above its competing phases of other formulas, so it is taken as level with them, which narrows the chemical potentials' range or fixes them.", "The following capture's numbers are only for information, and aren't settled, since the energy of one of its two charges isn't. At a charge of −2 the defect can capture a hole from the valence-band top, which frees 2.61 eV. The atoms then move, by 8.9 amu^½ Å in mass-weighted distance, and give 0.34 eV to phonons, so the emission peaks at 2.27 eV. Of that relaxation, 0.04 eV is the correction for the cell's size, mostly for the ions' polarisation beyond it. The motion and its forces are only those within the cell. By the forces that set off that motion, the phonons' mean energy is 40 meV, and so the Huang–Rhys factor is 8.6. That makes the band 0.27 eV wide at half its height in the cold, and 0.34 eV at 300 K. The two states' parabolas cross 3.8 eV up, which is the classical barrier to capture without light. Any error in HSE06's gap passes into these energies. This capture is at the level (−1/−2), 2.61 eV above the valence-band top and 0.69 eV below the conduction-band bottom. That isn't among the levels above, since the state at a charge of −1 misses being stable by 0.32 eV where it comes nearest. In that state, with one unpaired electron and 72% of the atoms' spin on two S, one H atom nearby moves 1.9 Å, into the empty site, and then has 1 C at 1.08 Å, while 2 other H atoms move 1.2 to 1.7 Å, and 4 atoms have between them formed 1 H–S bond of 1.37 Å and 1 C–C bond of 1.39 Å.", "It didn't settle on every site, so a lower one may have been missed.", "At a charge of −2, but for the move of the conduction-band bottom to HSE06's, electrons are bound hardly more deeply than in the perfect crystal, if at all, and may lie on the host. So that charge isn't counted. Whether a charge more negative than 0 is stable isn't known, since that turns on an energy that this method can't give.", "These numbers aren't settled, and are only for information. With the Fermi level at the valence-band top, the formation energy came out at 3.69 eV at a charge of −1 and 6.30 eV at −2. Counted from the valence-band top, the runs put the level (0/−2) at 2.92 eV.", "No growth is in equilibrium with so unstable a crystal. Its own atoms' chemical potentials are on average 0.19 eV higher than those that are used, and one element's may be many times that, which would shift the formation energies, but not the levels.", "Only the nearest neighbours are listed, so longer bonds may be left out. HSE06 often makes so wide a gap too narrow, by a few tenths of an eV or, in the widest, by over 2 eV, so levels may lie further from one edge or both than is given, and one just inside the true gap may be missed. The edges' error also passes into the formation energies of charged states, and of those with a shallow or localised carrier.", "The remaining notes are on the crystal's structure and ground state.", "Its volume ends 5% smaller than in the measured structure from which it began. The calculation leaves out thermal and zero-point expansion."], "on_the_method": {"known_error": "This sort of defect wasn't checked systematically, but donors' levels deeper than 0.1 eV were 0.4 eV from measured ones on average, and anion vacancies' 0.6 eV; formation energies were 0.5 eV off for Schottky and Frenkel pairs, nearly all in halides, and a like calculation of neutral oxygen vacancies was 0.8 eV off."}}, "run_times": {"this_property": ["Our DFT code, r²SCAN single point, 2 runs (58 atoms): 8 s (15 k-points) and 11 s (63 k-points) on 16 vCPUs (AMD EPYC).", "Our DFT code, r²SCAN single point with band energies, 3 runs (58 atoms): from 9 s (30 k-points, bands at 4 k-points) to 18 s (15 k-points, bands at 53 k-points) on 16 vCPUs (AMD EPYC), summing to 41 s.", "Our DFT code, HSE06 single point with band energies (58 atoms, 15 k-points, bands at 2 k-points): 6.5 min on 32 vCPUs (Intel Xeon).", "Our DFT code, r²SCAN DFPT Γ-point phonons, permittivity and Born charges with their ground state (58 atoms, 24 k-points, further k-points of its own for the field's response): 3.2 min on 16 vCPUs (AMD EPYC).", "pydefect, finite-size charge corrections, 15 runs: 2 to 4 s each on 4 vCPUs, summing to 39 s.", "Its runs, timed or not, include those on the perfect crystal, and any on an element, but not those behind its hull of competing phases."]}}